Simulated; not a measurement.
{"film": "hydrogenated amorphous carbon (a-C:H) with 36% H", "guest": "Os", "method": "Plane-wave PAW DFT in our DFT code, at Γ, in fixed periodic cells with one added atom of the guest. Many starts were proposed by a learned potential, and r²SCAN found every structure here, with a cutoff of 330 eV, coarse grids and a held total spin. Energies are single points at those structures, with a free spin and the program's search for lower electronic states, in r²SCAN, r²SCAN+rVV10 and PBEsol at 570 eV, and in HSE06 and DD-PBE0 at 510 eV. (The cutoffs are smooth, and the program's warnings quote their upper ends, 10% higher.) Another method may prefer another site, spin or path than r²SCAN's. DD-PBE0 is PBE0 with 1/ε∞ of exact exchange, here 0.27. A full shell with a wide gap was tested for a magnetic state only in r²SCAN. There is no spin–orbit coupling, and no thermal or zero-point term. A cell's highest filled and lowest empty Kohn–Sham levels are given where they lie at the guest, shifted for its images, which can put them outside the gap.", "cells": "The film is modelled by 5 periodic cells, with no surface, which were chosen from 12 for a low energy and a wide gap. Each was built from chosen groups, with no dangling bond, by Wooten, Winer and Weaire's bond switching on our own rough springs, at a chosen 1.75 g/cm³, so its chemistry is assumed, and a deposited film has more defects. The learned potential PET-MAD-S 1.6 then relaxed each, with or without a brief anneal, and kept whichever of 20 or more local disturbances lowered it, and r²SCAN+rVV10 relaxed it to zero stress. This record uses 2 of them.", "check_against_measurements": "We found no measured energy of solution or charge level to check these against. Ten ions' bonds in silica, two silicate glasses and As₂Se₃ were a mean of 3.7% from those in X-ray absorption, and mostly too long, which missed our mark of 3%. The measured ions have compensating charges nearby, which these lack, and six are in a glass of another composition.", "known_errors": "Cells scatter by a median 0.14 eV, and in 10 trials another seed's first search moved the stablest energy by a mean of 0.15 eV (each about 6% of a typical one), and at worst by 0.65 eV. In cells four times as large, 9 energies at charge +1 moved by a mean of 0.02 eV (about 1%), 16 at +2 by 0.10 eV (2%), and 10 at higher charges by 0.25 eV (5%), and at worst by 0.53 eV. About a tenth of charged sites have a potential that is centred away from the guest, and can be further off. VASP's r²SCAN, at the same structures, differed from 21 energies of solution by a mean of 0.04 eV (1.5%). A search twice as hard found a site over 0.1 eV lower for 16 of 81 charges, and ended that much higher for 3. Real films have rarer and deeper sites, and other defects, than a few small cells do, and their density may differ.", "film_alone": {"atoms_in_a_cell": {"C": 96, "H": 54}, "density_g_per_cm3": 1.75, "r²SCAN_permittivity_at_Γ_as_a_median_of_three_cells": {"static": 3.82, "optical": 3.73}, "gap_at_Γ_eV": {"r²SCAN": 2.42, "r²SCAN+rVV10": 2.41, "PBEsol": 2.22, "HSE06": 3.15, "DD-PBE0": 4.03}}, "definitions": "An energy of solution is that of moving one atom from its own crystal (hcp Os, relaxed in each semilocal method on a dense mesh), or from the vacuum, to the lowest site found in a cell. Any electrons go to or from the middle of that method's gap. A real contact sets another Fermi level, and each eV higher adds the charge × 1 eV, so a negative energy needn't mean that the metal dissolves. A charge is the whole cell's, and needn't be the guest's oxidation state. Its images are corrected by Kumagai and Oba's scheme. Charges from −1 to +2 were tried. A learned potential relaxed over 100 starts in a cell, in its voids and its bonds, and at each charge r²SCAN relaxed the lowest few and some others. In cell 2 r²SCAN also started from low sites found there for Re. The guest replaces no atom, so a slow reaction with the film could end lower. A charge has values only if r²SCAN leaves no loose electron, hole or spin in the film in at least half of the cells, though the film's own bonds may take up or give a pair of electrons. A level under 0 or over the gap lies in a band. Two of the film's atoms count as bonded up to 0.33 Å over their covalent radii's sum, unless both are Si, Ge, B or P and they share two or more N, O or C neighbours. A bond is listed as broken or made only if their distance also changes by over 0.5 Å, and a metal's contacts with metals, Si or Ge aren't listed.", "stablest_charge_at_mid-gap": {"r²SCAN": "0", "r²SCAN+rVV10": "0", "PBEsol": "0", "HSE06": "0", "DD-PBE0": "0"}, "its_mean_energy_of_solution_eV": {"from_its_crystal": {"r²SCAN": 2.84, "r²SCAN+rVV10": 2.83, "PBEsol": 2.75}, "from_the_free_atom": {"r²SCAN": -5.24, "r²SCAN+rVV10": -5.73, "PBEsol": -6.71, "HSE06": -4.55, "DD-PBE0": -4.46}}, "references'_moments_μB": {"the_free_atom": 4.0}, "mean_charge_levels_over_the_valence_edge_eV": {"r²SCAN": {"+2/+1": -1.26, "+1/0": 0.07, "0/−1": 1.98}, "r²SCAN+rVV10": {"+2/+1": -1.25, "+1/0": 0.05, "0/−1": 1.96}, "PBEsol": {"+2/+1": -1.1, "+1/0": -0.11, "0/−1": 1.92}, "HSE06": {"+2/+1": -0.64, "+1/0": 0.2, "0/−1": 2.47}, "DD-PBE0": {"+2/+1": -0.21, "+1/0": 0.62, "0/−1": 2.92}}, "methods_agree_on": {"the_stablest_charge": true, "the_sign_from_its_crystal": true, "the_sign_from_the_free_atom": true}, "by_charge": {"−1": {"mean_from_its_crystal_eV": {"r²SCAN": 3.61, "r²SCAN+rVV10": 3.58, "PBEsol": 3.56}, "mean_from_the_free_atom_eV": {"r²SCAN": -4.47, "r²SCAN+rVV10": -4.98, "PBEsol": -5.91, "HSE06": -3.66, "DD-PBE0": -3.55}, "r²SCAN_lowest_sites": {"cell 1": {"from_its_crystal_eV": 3.65, "the_same_in_VASP_6.6.1_eV": 3.64, "charge_correction_in_that_eV": 0.52, "film's_bonds_changed": {"broken": {"C–H": 2}}, "neighbours_Å": "H 1.61, H 1.66, C 2.13, C 2.17, C 2.26, C 2.29", "guest's_Bader_charge_e": 0.81, "cell's_moment_μB": 1.0, "guest's_Hirshfeld_moment_μB": 0.49, "highest_filled_level": {"over_the_film's_valence_edge_eV": 2.09, "share_on_the_guest": 0.24}, "lowest_empty_level": {"over_the_film's_valence_edge_eV": 3.01, "share_on_the_guest": 0.34}, "atoms_within_3.6_Å_of_the_guest_xyz": "H 0.63 -1.43 -0.38; H 1.44 0.41 -0.71; C -1.68 0.50 1.21; C -1.28 0.21 -1.74; C -1.72 -0.92 1.13; C 0.87 0.96 1.89; C -1.93 1.47 0.20; C 1.52 -0.27 2.09; C -2.04 1.24 -1.23; H 1.41 1.84 1.57; H 0.33 -2.28 1.65; H -0.69 -1.99 -2.07; C -1.64 1.12 2.57; C -0.16 1.14 3.05; C -1.48 -1.68 2.47; C -0.03 -2.16 2.67; C -3.08 -1.42 0.60; H 0.96 -3.31 0.06; H -3.17 -1.32 -0.48; C 0.86 -1.05 3.23; H 1.08 0.75 -3.30"}, "cell 2": {"from_its_crystal_eV": 3.57, "charge_correction_in_that_eV": 0.46, "film's_bonds_changed": {"broken": {"C–H": 2}, "made": {"C–C": 1}}, "neighbours_Å": "H 1.62, H 1.62, H 2.03, C 2.05, C 2.10, C 2.12, C 2.20", "guest's_Bader_charge_e": 0.76, "cell's_moment_μB": 1.0, "guest's_Hirshfeld_moment_μB": 0.1, "atoms_within_3.6_Å_of_the_guest_xyz": "H -1.32 -0.86 -0.37; H 0.18 -0.72 -1.44; H -1.27 1.52 -0.42; C 1.49 -1.09 0.91; C 0.17 -1.67 1.27; C 1.47 1.26 -0.87; C 1.17 1.80 0.49; C -0.30 -0.67 2.28; H 2.44 0.77 -0.92; H 2.20 -1.59 0.28; C -1.09 2.43 -1.08; C 2.03 -0.15 2.04; C 2.03 1.37 1.58; C 0.85 -0.18 2.98; H 1.22 -2.86 -0.50; C 1.14 1.96 -2.21; C 0.41 3.03 0.83; C -0.35 2.24 -2.34; H -2.49 1.22 1.84; C -0.51 -3.00 1.35; H -2.74 -1.91 -0.17; C -0.92 1.13 -3.15; C -3.05 0.31 1.66"}}}, "0": {"mean_from_its_crystal_eV": {"r²SCAN": 2.84, "r²SCAN+rVV10": 2.83, "PBEsol": 2.75}, "mean_from_the_free_atom_eV": {"r²SCAN": -5.24, "r²SCAN+rVV10": -5.73, "PBEsol": -6.71, "HSE06": -4.55, "DD-PBE0": -4.46}, "r²SCAN_lowest_sites": {"cell 1": {"from_its_crystal_eV": 2.8, "the_same_in_VASP_6.6.1_eV": 2.79, "film's_bonds_changed": {"broken": {"C–H": 2}}, "neighbours_Å": "H 1.60, H 1.64, C 1.90, C 2.15, C 2.21, C 2.79", "guest's_Bader_charge_e": 0.8, "cell's_moment_μB": 0, "highest_filled_level": {"over_the_film's_valence_edge_eV": 0.05, "share_on_the_guest": 0.48}, "lowest_empty_level": {"over_the_film's_valence_edge_eV": 2.16, "share_on_the_guest": 0.28}, "atoms_within_3.6_Å_of_the_guest_xyz": "H 0.68 -1.44 -0.01; H 1.44 0.10 -0.76; C -1.09 0.27 -1.53; C -1.44 0.58 1.48; C -1.48 -0.84 1.42; C -1.60 1.47 -0.93; C -1.72 1.57 0.48; H -0.44 -1.93 -1.77; C 1.22 0.94 2.32; H 1.61 1.74 1.71; H 0.68 -2.15 1.97; H -2.92 -1.28 -0.18; C 1.89 -0.20 2.62; C -2.82 -1.37 0.90; C -1.42 -0.43 -2.93; H -1.74 2.39 -1.50; H 1.33 0.78 -2.96; C -0.56 -1.74 -2.83; C -1.36 1.18 2.86; C -1.19 -1.61 2.76; H 0.45 -1.49 -3.15; H 1.24 -3.28 0.38; H 1.98 -0.91 -2.79; C 0.13 1.17 3.37"}, "cell 2": {"from_its_crystal_eV": 2.88, "film's_bonds_changed": {"broken": {"C–H": 2}, "made": {"C–C": 1}}, "neighbours_Å": "H 1.59, H 1.62, H 2.01, C 2.05, C 2.07, C 2.14, C 2.18", "guest's_Bader_charge_e": 0.8, "cell's_moment_μB": 0, "atoms_within_3.6_Å_of_the_guest_xyz": "H 0.16 -0.57 -1.48; H -1.34 -0.83 -0.36; H -1.26 1.51 -0.41; C 1.48 -1.10 0.90; C 0.15 -1.67 1.21; C 1.51 1.26 -0.84; C 1.17 1.77 0.51; C -0.27 -0.74 2.35; H 2.20 -1.58 0.25; H 2.47 0.76 -0.88; C -1.07 2.41 -1.06; C 2.01 1.32 1.63; C 2.04 -0.20 2.06; C 0.87 -0.31 3.00; C 1.17 1.94 -2.18; C 0.42 3.01 0.84; H 1.26 -2.90 -0.48; C -0.33 2.21 -2.31; H -2.46 1.19 1.89; H -2.71 -1.95 -0.14; C -0.51 -3.03 1.35; C -0.90 1.11 -3.12; C -3.02 0.28 1.70; C -0.55 3.54 -0.17"}}}, "+1": {"mean_from_its_crystal_eV": {"r²SCAN": 3.99, "r²SCAN+rVV10": 3.98, "PBEsol": 3.97}, "mean_from_the_free_atom_eV": {"r²SCAN": -4.1, "r²SCAN+rVV10": -4.59, "PBEsol": -5.49, "HSE06": -3.17, "DD-PBE0": -3.07}, "r²SCAN_lowest_sites": {"cell 1": {"from_its_crystal_eV": 4.49, "the_same_in_VASP_6.6.1_eV": 4.49, "charge_correction_in_that_eV": 0.27, "film's_bonds_changed": {"broken": {"C–H": 2}}, "neighbours_Å": "H 1.59, H 1.63, C 1.91, C 2.15, C 2.20, C 2.77", "guest's_Bader_charge_e": 0.87, "cell's_moment_μB": 1.0, "guest's_Hirshfeld_moment_μB": 0.34, "atoms_within_3.6_Å_of_the_guest_xyz": "H 0.60 -1.48 0.01; H 1.44 -0.07 -0.75; C -1.09 0.30 -1.54; C -1.44 0.62 1.48; C -1.47 -0.81 1.42; C -1.60 1.50 -0.93; C -1.70 1.60 0.48; H -0.44 -1.90 -1.78; C 1.22 0.94 2.30; H 1.62 1.74 1.68; H 0.70 -2.13 1.97; H -2.91 -1.25 -0.19; C -2.81 -1.34 0.89; C 1.91 -0.18 2.63; C -1.41 -0.40 -2.94; H -1.74 2.42 -1.51; C -0.54 -1.70 -2.84; H 1.35 0.81 -2.97; C -1.18 -1.58 2.76; C -1.35 1.22 2.86; H 0.46 -1.46 -3.16; H 1.26 -3.27 0.39; H 1.99 -0.88 -2.79; C 0.14 1.19 3.36"}, "cell 2": {"from_its_crystal_eV": 3.48, "charge_correction_in_that_eV": 0.43, "film's_bonds_changed": {"broken": {"C–C": 2, "C–H": 1}, "made": {"C–H": 1}}, "neighbours_Å": "C 2.06, C 2.11, C 2.12, C 2.21, C 2.21, C 2.25, C 2.28, C 2.30, C 2.30", "guest's_Bader_charge_e": 0.86, "cell's_moment_μB": 1.0, "atoms_within_3.6_Å_of_the_guest_xyz": "C -0.27 2.03 -0.22; C 0.10 1.46 -1.52; C -1.90 -0.80 -0.53; C 0.94 1.91 0.58; C -1.01 -1.22 -1.54; C -1.43 1.66 0.51; C 1.47 1.06 -1.38; C 1.33 0.07 1.88; C 0.37 -0.97 2.05; C -0.92 -0.52 2.31; H -2.04 -1.54 0.23; C -0.18 -2.34 -1.30; H 1.22 -2.37 0.81; H -1.02 -0.77 -2.53; H -0.53 1.43 -2.40; C 1.07 1.64 2.09; H -0.97 0.46 2.71; C 2.12 1.99 -0.36; H 2.01 0.60 -2.19; C 0.62 -2.44 1.72; H 1.24 -0.84 -2.83; C -3.14 0.04 -0.66; C -2.89 1.46 0.02; H 3.07 -0.87 -0.79; C -1.41 2.34 1.85; C -2.10 -1.30 2.40; C -0.72 -3.12 1.28; C 2.80 -0.17 2.05; C -0.19 2.13 2.75; C -0.66 -3.46 -0.28"}}}, "+2": {"mean_from_its_crystal_eV": {"r²SCAN": 6.46, "r²SCAN+rVV10": 6.43, "PBEsol": 6.18}, "mean_from_the_free_atom_eV": {"r²SCAN": -1.63, "r²SCAN+rVV10": -2.14, "PBEsol": -3.28, "HSE06": -0.95, "DD-PBE0": -0.84}, "r²SCAN_lowest_sites": {"cell 1": {"from_its_crystal_eV": 7.26, "the_same_in_VASP_6.6.1_eV": 7.27, "charge_correction_in_that_eV": 1.7, "film's_bonds_changed": "none", "neighbours_Å": "C 2.01, C 2.06, C 2.10, C 2.17, C 2.24, C 2.25, C 2.73", "guest's_Bader_charge_e": 0.85, "cell's_moment_μB": 0, "lowest_empty_level": {"over_the_film's_valence_edge_eV": -1.11, "share_on_the_guest": 0.36}, "atoms_within_3.6_Å_of_the_guest_xyz": "C 1.38 0.17 1.45; C -0.48 -1.03 -1.72; C 1.55 -1.16 0.80; C 1.86 1.05 0.41; C 0.99 2.00 -0.17; C 0.21 0.59 2.16; H -1.36 -0.41 -1.96; C 0.72 -0.86 -2.42; C -0.34 1.85 1.92; C -0.97 -2.53 0.26; C 0.00 2.69 0.71; C -0.72 -2.44 -1.26; H -2.86 -0.69 -0.14; H -0.20 -0.04 2.95; C 2.83 -1.11 -0.02; C 1.23 -2.43 1.50; H 0.38 1.07 -2.89; C -1.27 2.86 -0.16; C 3.11 0.46 -0.16; H -1.06 2.70 -1.22; C -2.08 -2.23 1.03; C 1.40 2.78 -1.43; C 1.60 -2.09 -2.20; H 0.85 2.42 -2.30; C 0.19 -3.35 0.89; C 0.62 -3.15 -1.55; C 0.71 0.23 -3.49"}, "cell 2": {"from_its_crystal_eV": 5.66, "charge_correction_in_that_eV": 1.56, "film's_bonds_changed": {"broken": {"C–C": 2, "C–H": 1}, "made": {"C–H": 1}}, "neighbours_Å": "C 2.06, C 2.11, C 2.13, C 2.18, C 2.23, C 2.23, C 2.27, C 2.27, C 2.30", "guest's_Bader_charge_e": 0.88, "cell's_moment_μB": 0.0, "guest's_Hirshfeld_moment_μB": 0.01, "atoms_within_3.6_Å_of_the_guest_xyz": "C -0.28 2.02 -0.25; C 0.09 1.44 -1.54; C -1.89 -0.81 -0.55; C 0.94 1.89 0.56; C -1.43 1.64 0.49; C -1.01 -1.24 -1.56; C 1.33 0.04 1.84; C 1.46 1.04 -1.40; C 0.38 -1.00 2.04; C -0.91 -0.54 2.29; H -2.03 -1.56 0.22; C -0.19 -2.37 -1.34; H 1.23 -2.38 0.78; H -1.00 -0.78 -2.54; C 1.07 1.63 2.07; H -0.54 1.40 -2.41; C 2.12 1.97 -0.39; H -0.96 0.44 2.73; H 2.00 0.56 -2.20; C 0.63 -2.46 1.69; C -3.14 0.02 -0.68; C -2.89 1.44 0.01; H 1.23 -0.87 -2.86; C -1.40 2.30 1.84; H 3.07 -0.89 -0.81; C -2.10 -1.32 2.38; C 2.79 -0.18 2.02; C -0.19 2.10 2.73; C -0.71 -3.14 1.25; C -0.66 -3.49 -0.31"}}}}, "doubts": ["Some of these results are doubtful; see the notes after them."], "notes_on_the_results": {"doubts": ["At charge −1 in cell 1, the charge may only just stay at the guest, as it didn't in the search's first look, which can have been at another site.", "At charge −1 in cell 2, in r²SCAN, r²SCAN+rVV10 and PBEsol, an electron lies in the film, away from the guest.", "At charge −1 in cell 2, in HSE06 and DD-PBE0, much of the spin lies in the film, away from the guest.", "At charge +1, the cells' sites rank quite differently in DD-PBE0 than in r²SCAN, so the mean there is probably too high, and its levels unsure.", "At charge +2 in cell 2, in r²SCAN and r²SCAN+rVV10, a hole lies in the film, or in a new bond between its anions."]}, "run_times": ["relaxations with a learned potential, and not DFT, 16 runs (151 atoms): 7 to 51 s each on one shared H100.", "relaxations at each charge, in r²SCAN at the searches' cutoff, in our DFT code, 2 runs (151 atoms): 222 to 231 s each on one H100.", "relaxations at each charge, in r²SCAN at the searches' cutoff, in our DFT code, 6 runs (151 atoms): 130 to 1,662 s each on 4 vCPUs (AMD EPYC 9755).", "single points in r²SCAN, then r²SCAN+rVV10, then PBEsol, with the search for lower states, in our DFT code, 10 runs (150 to 151 atoms): 64 to 375 s each on 8 vCPUs (AMD EPYC, AMD EPYC 9755).", "single points in HSE06, then DD-PBE0, with the search for lower states, in our DFT code, 2 runs (150 atoms): 14 s each on one H200.", "relaxations of the film with the guest taken out, in r²SCAN at the searches' cutoff, in our DFT code, 2 runs (150 atoms): 431 to 464 s each on 4 vCPUs (AMD EPYC 9755).", "single points in r²SCAN, with the search for lower states, in our DFT code, 2 runs (150 atoms): 799 to 905 s each on 8 vCPUs (AMD EPYC 9755).", "single points in HSE06, then DD-PBE0, with the search for lower states, in our DFT code, 8 runs (151 atoms): 22 to 39 s each on one H100.", "the free atom in r²SCAN, in our DFT code (1 atoms): 30 s on 8 vCPUs (AMD EPYC).", "the free atom in r²SCAN+rVV10, in our DFT code (1 atoms): 38 s on 8 vCPUs (AMD EPYC).", "the free atom in PBEsol, in our DFT code (1 atoms): 22 s on 8 vCPUs (AMD EPYC).", "the free atom in HSE06, in our DFT code (1 atoms): 49 s on 8 vCPUs (AMD EPYC).", "the free atom in DD-PBE0, in our DFT code (1 atoms): 115 s on 8 vCPUs (AMD EPYC 9755).", "the guest's own crystal, relaxed in r²SCAN, in our DFT code (2 atoms): 19 s on 8 vCPUs (AMD EPYC).", "the guest's own crystal, relaxed in r²SCAN+rVV10, in our DFT code (2 atoms): 22 s on 8 vCPUs (AMD EPYC).", "the guest's own crystal, relaxed in PBEsol, in our DFT code (2 atoms): 13 s on 8 vCPUs (AMD EPYC)."]}